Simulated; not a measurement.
{"formula": "Ba2Ce(CO3)3F", "space_group": "P2_1/m", "property": "band gap", "method": {"name": "HSE06, without phonons or spin–orbit coupling", "program": "dft", "known_error": "We have no test on such magnets, and in our tests on 44 magnetic insulators of 3d metals HSE06 missed the measured gap by 0.7 eV on average."}, "notes": ["Coordinates of k are in the reciprocal axes of the conventional cell.", "The remaining notes are on the crystal's structure and ground state.", "r²SCAN+U can choose the wrong magnetic order, or give one to a crystal that really has none."], "caution": "The crystal's structure or ground state is in some doubt; see the notes after the results.", "values": {"band_gap_eV": 4.75, "gap_type": "direct", "valence_top_at": "zone-boundary point k = (0.5, 0, 0)", "conduction_bottom_at": "zone-boundary point k = (0.5, 0, 0)", "least_direct_gap_eV": 4.75, "sizes_of_the_largest_moments_within_atomic_spheres_μB": {"Ce": 0.95}}, "structure": {"cell": {"a": 6.635, "b": 5.103, "c": 13.108, "beta": 102.78}, "sites": [["Ba", "2e", 0.2152, 0.25, 0.4254], ["Ba", "2e", 0.2747, 0.25, 0.0841], ["Ce", "2e", 0.2267, 0.25, 0.7391], ["C", "2e", 0.6679, 0.25, 0.3709], ["C", "2e", 0.7463, 0.25, 0.0729], ["C", "2e", 0.7861, 0.25, 0.7735], ["O", "2e", 0.6103, 0.25, 0.7984], ["O", "2e", 0.8082, 0.25, 0.3159], ["O", "2e", 0.8658, 0.25, 0.0092], ["O", "4f", 0.1206, 0.5336, 0.237], ["O", "4f", 0.3212, 0.5315, 0.8976], ["O", "4f", 0.4017, 0.5302, 0.6049], ["F", "2e", 0.983, 0.25, 0.5718]], "relaxed_in": "r²SCAN+U (U = 1 eV on Ce)", "starting_structure": "a measured one from the Crystallography Open Database"}, "ground_state": {"method": "r²SCAN+U", "program": "dft", "energy_above_hull_meV_per_atom": 0, "band_gap_eV": 2.02, "magnetic_order": "ferromagnetic", "kind_of_order_is_decided_in_this_method": false}, "notes_on_the_results": {"notes": ["Both edges belong to the majority spin.", "The valence bands are as high at the zone-boundary point k = (0.5, 0.5, −0.5), to within 0.01 eV.", "The remaining notes are on the crystal's structure and ground state.", "The magnetic order is undecided, since the lowest states are too close to rank with confidence."]}, "run_times": {"this_property": ["HSE06 single point with band energies (32 atoms, 18 k-points, bands at 6 k-points, spin-polarised): 18 min on 16 vCPUs (AMD EPYC)."]}}